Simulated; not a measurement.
{"title": "The residual resistivity of ZrN (rock salt) with vacancies on sites of N, 2.9 for each 100 of all its sites, which is 6% of its N sites", "composition, at.%": {"Zr": 51.5, "N": 48.5}, "the perfect crystal": "ZrN (rock salt), Fm-3m (225)", "series": ["The residual resistivity of ZrN (rock salt) with vacancies on sites of N", "The residual resistivity of ZrN (rock salt) with defects, about 3 for each 100 of all the crystal's sites", "The residual resistivity of nitrides with vacancies on sites of N, about 3 for each 100 of all the crystal's sites"], "method": "The Kubo–Greenwood formula, summed by our own script on the levels and velocities of plane-wave PAW DFT in VASP 6.6.1, in r²SCAN, PBEsol and LDA, all on structures that PBEsol relaxed at 520 eV on 2×2×2 k-points. Each method has one self-consistent run on each cell, on 8 other inequivalent k-points, at 400 eV, with a Gaussian smearing of 0.1 eV and the PBE PAW datasets N and Zr_sv. The runs have no spin, and no moments were tried. A periodic cell conducts perfectly by itself, so each one's conductivity, as a mean over directions, was summed with an added scattering rate η of 0.1 to 0.5 eV (a Lorentzian's half width), and fitted to 1/(ρ + aη) + cη. The result is the cells' mean ρ, and the extrapolation is our own. The atoms are at rest, so it leaves out phonons, as well as grain boundaries, surfaces, spin–orbit coupling and localisation beyond the cell.", "structures found by": "Three supercells of different shapes each had 104 Zr and 104 N sites. In each, 6 random N atoms were taken out. Each cell was shaken and relaxed on the learned potential PET-MAD, and PBEsol then relaxed its atoms and its cell. The disorder is frozen in, and wasn't annealed. We didn't calculate whether the crystal would hold so much, or would hold it in this form, so a real film may instead have other defects, clusters or a second phase.", "our tests": "We compared about 680 of our results with about 3 defects for each 100 sites, in PBEsol, with the dilute limit by another method and program, which they needn't match exactly. In hosts with ample carriers, about 530 defects with no spin gave a median of 0.99 times that limit, with four fifths between 0.78 and 1.22 times, and all between 0.3 and 2.5. Another 70 weak scatterers, whose limit is under 5 µΩ·cm, gave 0.8 to 2.3 times, and 34 that were run with spin 0.2 to 1.9. In semimetals and other hosts with few carriers, 46 gave 0.1 to 3.3 times. That leaves out the cases that we call unresolved and ten whose guests lay in another place, and no larger amount was compared. The functionals share these errors, so their spread is no bound on them.", "lab check": "This method narrowly passed its lab check on crystals. r²SCAN (or PBEsol, for three with moments) was off by a factor of 1.32 on average, where our limit for passing is 1.35, against the measured residual resistivities of 21 crystals with 2 to 26% of vacancies or solutes. It gave 0.6 to 1.3 times the measured value, but 3.5 times for one nitride whose perfect crystal is unstable. It put in the right order all ten pairs that differ only in amount, and whose measured values differ by over 20%. None had interstitials or exchanged atoms, and none was of NiAl, TiN, Ru, Mo, Rh or Ir.", "results": {"r²SCAN": {"the residual resistivity, in µΩ·cm": 32.0, "the same from each cell alone, µΩ·cm": [39.3, 27.7, 29.0], "the same from η of 0.2 to 0.6 eV, µΩ·cm": 34.7, "the same for the perfect crystal, which should give zero, µΩ·cm": 0.1, "states at the Fermi level, per eV and atom": 0.33, "the perfect crystal's states there": 0.31}, "PBEsol": {"the residual resistivity, in µΩ·cm": 31.9, "the same from each cell alone, µΩ·cm": [39.6, 27.1, 29.1], "the same from η of 0.2 to 0.6 eV, µΩ·cm": 34.5, "the same for the perfect crystal, which should give zero, µΩ·cm": 0.1, "states at the Fermi level, per eV and atom": 0.34, "the perfect crystal's states there": 0.32}, "LDA": {"the residual resistivity, in µΩ·cm": 32.0, "the same from each cell alone, µΩ·cm": [39.8, 27.2, 29.1], "the same from η of 0.2 to 0.6 eV, µΩ·cm": 34.6, "the same for the perfect crystal, which should give zero, µΩ·cm": 0.1, "states at the Fermi level, per eV and atom": 0.34, "the perfect crystal's states there": 0.32}}, "the methods' range, as % of their mean": 0, "the resistivity over the number of defects for each 100 of all the sites, µΩ·cm": {"r²SCAN": 11, "PBEsol": 11, "LDA": 11}, "each element's rough share of the states at the Fermi level within the atoms' spheres, in r²SCAN, %": {"Zr": 84, "N": 16}, "the relaxed cells, in PBEsol": {"density, g/cm³": 7.32, "the perfect crystal's density, g/cm³": 7.4, "swelling over the perfect crystal with as many sites, % by volume (unsure by 0.5 points or more)": 0.2, "the largest principal strain of any cell against the perfect crystal, at equal volumes, % (unsure by up to 2 points)": 0.2, "rms move of the atoms from their sites, Å": 0.03, "shortest and typical distance from an atom of the first element to the nearest of the second, Å": {"N–N": [3.19, 3.21], "N–Zr": [2.2, 2.26], "Zr–Zr": [3.12, 3.17]}}, "the first cell": {"vectors, Å": [[6.839, -9.118, 6.833], [-11.393, -6.83, 0.006], [4.57, -6.841, -11.402]], "atoms, Å": [["N", -2.28, -18.23, -4.56], ["N", -2.27, -9.11, -9.11], ["N", 6.84, -15.96, -2.28], ["N", 9.13, -13.68, -2.3], ["N", 0.01, -18.23, -2.28], ["N", 2.3, -11.4, -6.84], ["N", 4.56, -9.12, -6.84], ["N", -4.55, -13.68, -6.83], ["N", 2.3, -13.66, -4.57], ["N", 4.58, -11.4, -4.56], ["N", -4.55, -15.96, -4.55], ["N", 2.3, -15.96, -2.28], ["N", 4.56, -13.67, -2.29], ["N", 6.84, -11.39, -2.28], ["N", -2.27, -15.95, -2.28], ["N", -4.55, -9.12, -6.83], ["N", 4.57, -15.94, -0.01], ["N", 6.86, -13.67, -0.01], ["N", -2.27, -18.23, 0.0], ["N", 0.02, -9.11, -6.84], ["N", 2.29, -6.84, -6.84], ["N", -6.84, -11.39, -6.83], ["N", -2.28, -13.67, -4.56], ["N", 0.0, -11.38, -4.56], ["N", 2.29, -9.13, -4.56], ["N", 4.57, -6.84, -4.58], ["N", -4.54, -11.38, -4.56], ["N", 0.01, -13.68, -2.28], ["N", 2.29, -11.39, -2.28], ["N", 4.56, -9.12, -2.29], ["N", -4.54, -13.67, -2.29], ["N", 0.0, -15.96, 0.0], ["N", 4.57, -11.41, -0.01], ["N", -4.54, -15.95, 0.0], ["N", -4.54, -6.84, -4.56], ["N", 4.55, -13.68, 2.28], ["N", 6.84, -11.38, 2.27], ["N", -2.27, -15.94, 2.27], ["N", -2.28, -9.11, -4.56], ["N", -0.01, -6.85, -4.56], ["N", -6.82, -9.1, -4.57], ["N", -2.27, -11.39, -2.27], ["N", 0.01, -9.12, -2.28], ["N", 2.28, -6.84, -2.28], ["N", -6.83, -11.39, -2.28], ["N", -2.27, -13.67, 0.0], ["N", 0.0, -11.39, 0.0], ["N", 2.28, -9.11, 0.0], ["N", -4.55, -11.39, 0.01], ["N", 0.0, -13.68, 2.29], ["N", 2.29, -11.39, 2.28], ["N", 4.56, -9.12, 2.28], ["N", -4.55, -13.68, 2.28], ["N", -6.84, -6.83, -2.28], ["N", 2.28, -13.68, 4.57], ["N", 4.57, -11.4, 4.55], ["N", -4.55, -15.95, 4.55], ["N", -4.56, -9.12, -2.28], ["N", -2.27, -6.83, -2.28], ["N", 0.01, -4.56, -2.28], ["N", -9.11, -9.11, -2.27], ["N", -2.27, -9.11, 0.01], ["N", -0.01, -6.84, -0.01], ["N", 2.28, -4.55, 0.01], ["N", -6.83, -9.1, 0.0], ["N", -2.28, -11.4, 2.27], ["N", 0.01, -9.12, 2.28], ["N", 2.28, -6.85, 2.28], ["N", -6.84, -11.38, 2.29], ["N", -2.28, -13.68, 4.57], ["N", 0.0, -11.38, 4.55], ["N", 2.28, -9.12, 4.55], ["N", 4.56, -6.84, 4.57], ["N", 0.01, -18.23, -6.85], ["N", -6.84, -4.56, -0.01], ["N", 6.87, -18.23, -4.57], ["N", 9.12, -15.96, -4.57], ["N", 0.01, -20.52, -4.57], ["N", -4.54, -6.84, 0.0], ["N", -2.28, -4.56, 0.0], ["N", -0.01, -2.27, 0.0], ["N", -9.11, -6.85, 0.01], ["N", -4.56, -9.11, 2.28], ["N", -2.28, -6.84, 2.29], ["N", 0.01, -4.56, 2.28], ["N", -4.54, -15.95, -9.13], ["N", 2.3, -15.95, -6.85], ["N", 4.56, -13.68, -6.83], ["N", 6.84, -11.39, -6.86], ["N", -2.27, -15.96, -6.84], ["N", 4.59, -15.95, -4.57], ["N", 6.85, -13.68, -4.57], ["N", -2.27, -13.68, -9.12], ["N", 0.01, -11.39, -9.12], ["N", 2.29, -9.12, -9.12], ["N", 4.58, -6.85, -9.11], ["N", -4.54, -11.39, -9.12], ["N", 0.02, -13.68, -6.84], ["Zr", 6.85, -13.68, -6.85], ["Zr", 2.3, -20.57, -4.55], ["Zr", 4.64, -18.24, -4.55], ["Zr", 6.85, -15.95, -4.56], ["Zr", 9.14, -13.68, -4.57], ["Zr", 0.0, -13.66, -9.1], ["Zr", 2.29, -11.4, -9.13], ["Zr", 4.57, -9.13, -9.12], ["Zr", -2.25, -18.22, -6.83], ["Zr", 0.02, -15.96, -6.88], ["Zr", 2.27, -13.69, -6.83], ["Zr", 4.57, -11.4, -6.85], ["Zr", -0.05, -18.29, -4.56], ["Zr", 2.35, -15.9, -4.56], ["Zr", 4.57, -13.69, -4.56], ["Zr", 6.86, -11.41, -4.57], ["Zr", 0.03, -20.5, -2.29], ["Zr", 2.29, -18.24, -2.23], ["Zr", 4.55, -15.96, -2.29], ["Zr", 6.84, -13.67, -2.28], ["Zr", -4.54, -13.65, -9.11], ["Zr", -2.27, -11.39, -9.18], ["Zr", 0.0, -9.13, -9.11], ["Zr", 2.3, -6.85, -9.12], ["Zr", -4.54, -15.94, -6.84], ["Zr", -2.25, -13.74, -6.84], ["Zr", 0.07, -11.41, -6.85], ["Zr", 2.28, -9.1, -6.85], ["Zr", 4.56, -6.84, -6.84], ["Zr", -2.33, -15.94, -4.56], ["Zr", -0.01, -13.6, -4.57], ["Zr", 2.28, -11.4, -4.55], ["Zr", 4.57, -9.1, -4.56], ["Zr", -2.25, -18.22, -2.29], ["Zr", 0.03, -15.95, -2.23], ["Zr", 2.28, -13.69, -2.36], ["Zr", 4.56, -11.4, -2.27], ["Zr", 0.0, -18.23, -0.01], ["Zr", 2.28, -16.02, -0.01], ["Zr", 4.64, -13.68, -0.01], ["Zr", 6.85, -11.4, 0.01], ["Zr", -4.61, -11.4, -6.85], ["Zr", -2.26, -9.04, -6.85], ["Zr", 0.02, -6.83, -6.83], ["Zr", 2.29, -4.56, -6.9], ["Zr", -4.54, -13.67, -4.56], ["Zr", -2.27, -11.4, -4.49], ["Zr", -0.01, -9.12, -4.56], ["Zr", 2.28, -6.9, -4.55], ["Zr", -4.56, -15.94, -2.26], ["Zr", -2.25, -13.68, -2.3], ["Zr", 0.03, -11.41, -2.28], ["Zr", 2.29, -9.1, -2.27], ["Zr", 4.55, -6.83, -2.36], ["Zr", -2.27, -15.96, -0.01], ["Zr", -0.05, -13.67, -0.01], ["Zr", 2.28, -11.33, 0.0], ["Zr", 4.57, -9.19, -0.01], ["Zr", -2.27, -18.17, 2.29], ["Zr", 0.02, -15.95, 2.27], ["Zr", 2.28, -13.68, 2.33], ["Zr", 4.56, -11.4, 2.26], ["Zr", -6.77, -11.4, -4.54], ["Zr", -4.55, -9.11, -4.55], ["Zr", -2.28, -6.84, -4.56], ["Zr", -0.06, -4.56, -4.55], ["Zr", -4.57, -11.41, -2.27], ["Zr", -2.27, -9.11, -2.29], ["Zr", 0.02, -6.82, -2.3], ["Zr", 2.29, -4.57, -2.21], ["Zr", -4.49, -13.66, -0.01], ["Zr", -2.27, -11.39, -0.01], ["Zr", 0.01, -9.12, 0.0], ["Zr", 2.22, -6.84, -0.01], ["Zr", -4.57, -15.95, 2.27], ["Zr", -2.27, -13.67, 2.29], ["Zr", 0.02, -11.41, 2.28], ["Zr", 2.29, -9.11, 2.27], ["Zr", 4.56, -6.84, 2.34], ["Zr", -2.27, -15.95, 4.55], ["Zr", 0.0, -13.65, 4.56], ["Zr", 2.27, -11.4, 4.54], ["Zr", 4.57, -9.12, 4.55], ["Zr", -6.84, -9.13, -2.29], ["Zr", -4.56, -6.83, -2.29], ["Zr", -2.27, -4.56, -2.28], ["Zr", 0.02, -2.3, -2.3], ["Zr", -6.83, -11.34, -0.01], ["Zr", -4.56, -9.13, -0.01], ["Zr", -2.28, -6.83, 0.0], ["Zr", 0.01, -4.56, -0.01], ["Zr", -4.57, -11.41, 2.29], ["Zr", -2.28, -9.12, 2.29], ["Zr", 0.02, -6.83, 2.28], ["Zr", 2.29, -4.58, 2.27], ["Zr", -4.55, -13.65, 4.56], ["Zr", -2.28, -11.38, 4.52], ["Zr", -0.01, -9.13, 4.56], ["Zr", -9.12, -9.12, -0.01], ["Zr", -6.83, -6.82, 0.01], ["Zr", -4.56, -4.56, 0.01], ["Zr", -2.28, -2.28, 0.01], ["Zr", 0.01, -22.78, -4.56], ["Zr", -6.83, -9.11, 2.3]]}, "run_times": ["relaxations with the learned potential PET-MAD, and not DFT, 4 runs (202 to 208 atoms): 24 to 28 s each on 4 vCPUs (AMD EPYC).", "PBEsol relaxation, in VASP, 4 runs (202 to 208 atoms): 1,912 to 4,393 s each on 32 vCPUs (AMD EPYC).", "r²SCAN single point with optical matrix elements, in VASP, 6 runs (202 to 208 atoms): 1,809 to 3,570 s each on 32 vCPUs (AMD EPYC, Intel Xeon).", "PBEsol single point with optical matrix elements, in VASP, 6 runs (202 to 208 atoms): 1,784 to 3,490 s each on 32 vCPUs (AMD EPYC, Intel Xeon).", "LDA single point with optical matrix elements, in VASP, 6 runs (202 to 208 atoms): 1,690 to 2,815 s each on 32 vCPUs (AMD EPYC, Intel Xeon)."]}